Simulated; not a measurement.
{"formula": "Ni7InSb2", "space_group": "I4/mmm", "property": "Bader charges", "method": {"name": "r²SCAN, with Bader's analysis of the density", "program": "our DFT code", "known_error": "In our tests on over 100 crystals, our DFT code's and VASP's mean charges of an element differed by 0.01 e in the median, and by about 0.3 e at most, in perchlorates, where our DFT code's match a calculation with all the electrons."}, "notes": ["Sites are numbered by element in the order of the structure's list, and are given only where an element's atoms differ by 0.05 e or more.", "A Bader charge is not an oxidation state: in a salt it's usually smaller, and in an alloy it also counts how the atoms share the space.", "Our own script averages the atoms' charges, and gives any maximum of the density on a bond between two like atoms of a non-metal or metalloid to those atoms.", "Electrons between the atoms, as in an electride, count as an atom's unless the density has a maximum there.", "The values leave out spin–orbit coupling."], "structure": {"cell": {"a": 3.688, "c": 21.194}, "sites": [["Ni", "2a", 0, 0, 0], ["Ni", "4d", 0, 0.5, 0.25], ["Ni", "8g", 0, 0.5, 0.0869], ["In", "2b", 0, 0, 0.5], ["Sb", "4e", 0, 0, 0.168]], "relaxed_in": "r²SCAN", "starting_structure": "a calculated one from the Alexandria database"}, "values": {"mean_charges_e": {"Ni": -0.14, "In": 0.52, "Sb": 0.22}, "charges_of_unlike_sites_e": {"Ni1": -0.18, "Ni2": -0.1, "Ni3": -0.15}, "mean_basin_volumes_Å3": {"Ni": 12.9, "In": 14.1, "Sb": 19.9}}, "ground_state": {"method": "r²SCAN", "program": "our DFT code", "energy_above_hull_meV_per_atom": 116, "magnetic_order": "none"}, "run_times": {"this_property": ["Our DFT code, r²SCAN single point with Bader charges (10 atoms, 675 k-points): 54 s on 4 vCPUs (Intel Xeon)."]}}